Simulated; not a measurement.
{"formula": "Li2CaPuF8", "space_group": "I-4", "property": "refractive index and optical absorption", "method": {"name": "r²SCAN by independent particles, moved to HSE06's gap, without excitons, local fields, phonons or spin–orbit coupling", "program": "dft", "known_error": "We have no test on magnets, and in our tests on 54 other crystals with direct gaps over 1.2 eV, it missed the refractive index measured below the gap by 3% on average."}, "notes": ["Spin–orbit coupling, which is left out, splits a partly filled f shell, and may change the gap and this spectrum markedly.", "The onsets share the error of HSE06's gap. We have no test on such magnets, and in our tests on four magnetic dioxides of actinides HSE06 missed the measured gap by 0.3 eV on average.", "Coordinates of k are in the reciprocal axes of the conventional cell.", "The remaining notes are on the crystal's structure and ground state.", "A partly filled 5f shell has several states in r²SCAN, and a calculation can end in one that is up to 0.1 eV per atom above the lowest, with another gap and another ranking of the magnetic orders.", "r²SCAN puts the filled 5f levels of plutonium too high and the empty ones too low, so the real gap may be much wider than r²SCAN's, as it was by 1.5 to 2 eV in our tests of three dioxides.", "With spin–orbit coupling a gap in r²SCAN is usually too narrow, so it needn't be nearer the real one than the gap without.", "r²SCAN can choose the wrong magnetic order, or give one to a crystal that really has none."], "caution": "Some of these results are doubtful; see the notes after them.", "structure": {"cell": {"a": 5.187, "c": 10.918}, "sites": [["Li", "2a", 0, 0, 0], ["Li", "2c", 0, 0.5, 0.25], ["Ca", "2b", 0, 0, 0.5], ["Pu", "2d", 0, 0.5, 0.75], ["F", "8g", 0.1594, 0.2733, 0.9122], ["F", "8g", 0.1703, 0.7759, 0.3304]], "relaxed_in": "r²SCAN", "starting_structure": "a calculated one from the Alexandria database"}, "values": {"refractive_index_at_long_wavelengths": 1.52, "electronic_permittivity": 2.32, "refractive_index_at_589_nm": 1.53, "refractive_index_at_589_nm_by_polarisation": {"across c": 1.53, "along c": 1.55}, "birefringence_at_long_wavelengths": 0.028, "birefringence_at_589_nm": 0.03, "abbe_number": 64, "onset_of_direct_absorption_at_1_per_μm_eV": 4.15, "onset_above_band_gap_eV": 0.02, "onset_of_direct_absorption_at_10_per_μm_eV": 6.25, "direct_absorption_at_589_nm_per_μm": 0, "efficiency_of_an_ideal_solar_cell_0.5_μm_thick_by_direct_absorption_percent": 0.0}, "ground_state": {"method": "r²SCAN", "program": "dft", "energy_above_hull_meV_per_atom": 0, "magnetic_order": "ferromagnetic", "kind_of_order_is_decided_in_this_method": false}, "notes_on_the_results": {"notes": ["Every transition is moved up by 2.17 eV, which makes the least direct gap 4.15 eV, as in HSE06. That is also its band gap, to within 0.02 eV.", "The transition across r²SCAN's least direct gap, at the zone-boundary point k = (0, 0, 1), is forbidden or nearly so: its Kane energy 2|p|²/m is under 0.01 eV. No transition at that point up to 3.0 eV higher has a mean Kane energy of 1 eV.", "Some polarisation reaches 1 per μm at 4.15 eV, and at 4.57 eV all of them do, a spread of 0.42 eV. By axis, it is first reached at 4.23 eV across c and 4.15 eV along c. In between, the strongest absorption falls back to 0.01 per μm, at 4.41 eV.", "Up to 11 eV, the mean ε₂, smoothed by 0.1 eV, has peaks of 1.2 at 8.3 eV, 0.86 at 9.5 eV and 0.71 at 10.5 eV.", "The shift exceeds the gap that it corrects, so the strength of the absorption near the edge is uncertain. Where that absorption is strong, the index is uncertain too, even at long wavelengths. In a magnet one shift for all transitions is crude, and those within an ion's own shell, which colour many such crystals, are missing. Its magnetic order, with its orbitals, has less symmetry than the given structure, and so adds to any difference between polarisations. Domains, or warmth, would average that part out. With Pu, spin–orbit coupling could lower the edge by anything from almost nothing to about 1.2 eV, and no value from this spectrum is corrected for that. If p, d or f levels of Pu form a band edge, spin–orbit coupling mixes them, which can brighten a weak or forbidden transition, though not one that parity forbids, and can shrink the spread between polarisations. r²SCAN misplaces the f levels of Pu, so the transitions from or to them are unreliable.", "The remaining notes are on the crystal's structure and ground state.", "The ground state's moments on plutonium are the spins alone, without the orbital moments that spin–orbit coupling brings. The real moments on plutonium, and their order, may be quite different, or they may vanish.", "The magnetic order is undecided, since the lowest states are too close to rank with confidence.", "A distortion to a lower symmetry strains the crystal by up to 0.6% and shifts atoms by up to 0.04 Å, which is averaged out in the structure that is given."]}, "run_times": {"this_property": ["HSE06 single point with band energies, 2 runs (12 atoms, 4×4×4 k-mesh, bands at 1 k-point, spin-polarised): 4.2 to 5.9 min each on 16 vCPUs (Intel Xeon).", "PBEsol+U single point, 2 runs (12 atoms, 3×3×3 k-mesh, spin-polarised): 19 s to 1.7 min each on 4 vCPUs (Intel Xeon).", "PBEsol+U search for the lowest filling of the orbitals (12 atoms, 3×3×3 k-mesh, spin-polarised, light settings): 1.7 min on 4 vCPUs (Intel Xeon).", "r²SCAN single point with independent-particle optics, 2 runs (12 atoms, 294 k-points, spin-polarised): 2.8 min (1 k-point for the optics, 35 empty bands) and 8.4 min (51 empty bands, k·p interpolation between the k-points) on 16 vCPUs (Intel Xeon).", "Together these used 5.9 vCPU-hours."]}}